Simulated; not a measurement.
{"formula": "Sr2ScNbO6", "space_group": "P2_1/c", "property": "band gap", "method": {"name": "HSE06, without phonons or spin–orbit coupling, but for the values that name the coupling", "program": "dft"}, "notes": ["Coordinates of k are in the reciprocal axes of the conventional cell."], "values": {"band_gap_eV": 4.58, "gap_type": "indirect, but nearly direct", "valence_top_at": "zone-boundary point k = (0.5, 0.5, −0.5)", "conduction_bottom_at": "Γ", "least_direct_gap_eV": 4.61, "least_direct_gap_at": "Γ", "band_gap_with_spin_orbit_eV": 4.57}, "structure": {"cell": {"a": 5.702, "b": 5.706, "c": 9.861, "beta": 125.27}, "sites": [["Sr", "4e", 0.2541, 0.0212, 0.7499], ["Sc", "2a", 0, 0, 0], ["Nb", "2d", 0.5, 0, 0.5], ["O", "4e", 0.1962, 0.0102, 0.2567], ["O", "4e", 0.2613, 0.7166, 0.0313], ["O", "4e", 0.3163, 0.229, 0.032]], "relaxed_in": "r²SCAN", "starting_structure": "a calculated one from the Materials Project"}, "ground_state": {"method": "r²SCAN", "program": "dft", "energy_above_hull_meV_per_atom": 0, "band_gap_eV": 3.54, "magnetic_order": "none"}, "notes_on_the_results": {"notes": ["The gap with spin–orbit coupling is HSE06's, less the 0.01 eV that the coupling takes from the gap in r²SCAN on this structure."], "on_the_method": {"known_error": "In our tests on 35 oxides of early transition metals to which it gave over 4 eV, HSE06's gap was always wider than the measured one, mostly an edge of absorption, by 1.0 eV on average."}}, "run_times": {"this_property": ["HSE06 single point with band energies (20 atoms, 24 k-points, bands at 6 k-points): 29 s on 16 vCPUs (AMD EPYC).", "r²SCAN+SOC single point with band energies (20 atoms, 36 k-points, with a search for the band edges over many further k-points): 15 s on 16 vCPUs (AMD EPYC).", "Together these used 12 vCPU-minutes.", "Of these, the runs added for a study of the band edges with spin–orbit coupling (methods run: r²SCAN+SOC) used 4.0 vCPU-minutes.", "A calculation may also rest on runs that weren't added for it."]}}